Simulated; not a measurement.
{"material": "amorphous SiO₂/largely crystalline HfO₂ with an oxide layer of Ge, at 3.6×10¹⁴ cations/cm²", "family": "thinner and thicker dipole layers between amorphous silica and largely crystalline hafnia", "design": {"dopant": "Ge", "codopant": null, "share": 50, "cations": 4}, "added_cations_1e14_per_cm2": {"Ge": 3.63}, "method": "Learned potentials made this structure. NEP89 quenched the two films, and PET-MAD relaxed them, and then, with every mass set to 25 u, melted the middle of the stack at 5000 K, held it at 3200 K for 4.5 ps, cooled it to 1400 K in 9 ps and then to 100 K, and relaxed it. r²SCAN at 500 eV (PAW, Γ point, dipole correction) then relaxed it for up to 12 steps, towards 0.12 eV/Å. Atoms tagged 0 stayed where the potentials put them, and those tagged 2 moved as one body. The undoped stacks' and crystalline oxides' values were calculated beforehand in the DFT code, with the same PAW files. A threshold shift is the vacuum step of a blank, which is the same stack with a layer of HfO₂, less this stack's. The blank's layer has as many cations as this one. What HSE06 adds to the blank is taken from a blank with eight. No cell was tested for whether bonds still join the silica to the hafnia.", "check_against_measurements": "At this dose the method failed its check. With La, Al and Y, mean shifts from the blank were 0.165 V off, where predicting no shift gives 0.166, though the three came out in the measured order. From the stack with no layer, which wasn't the check's zero, they were 0.05 V off. The measured values were interpolated or scaled from other doses, and the other elements and quantities are unchecked at this one. No measured shift was compared for Ge.", "limits": "There is no silicon channel, gate metal or fixed charge, and the layer was put at the interface by hand. The potentials have no explicit long-range electrostatics. PET-MAD's energies favour large dipoles more than r²SCAN's do, so it probably exaggerates differences between layers. The slab's free faces can set its gap. The melt's height is fixed by an assumed volume for each oxide, which the added thickness mostly repeats.", "note": "This is one small glass. Its step scatters from glass to glass by 0.6 to 1.2 V, depending on the layer, so only the mean of many is a prediction. A state's shares are as the DFT code divides it among the atoms, and another division would give other shares.", "zero_of_the_shifts": "The blank only adds HfO₂ to HfO₂, which should shift nothing, yet its vacuum step lies 0.21 ± 0.05 V from that of the stack with no layer, for an unknown cause. So the zero of these shifts is unsure by about that much, and those from the blank were mostly more negative than the measured ones.", "threshold_shift_of_all_cells_V": {"mean": 0.013, "standard_error": 0.075, "cells": 125, "mean_from_the_stack_with_no_layer": 0.232}, "r2SCAN": {"vacuum_step_hafnia_less_silica_eV": -2.017, "slab_gap_eV": 4.131, "highest_filled_state_shares": {"O": 0.95, "Si": 0.02, "Hf": 0.02, "Ge": 0.01}, "lowest_empty_state_shares": {"O": 0.39, "Si": 0.0, "Hf": 0.6, "Ge": 0.01}, "threshold_shift_V": 0.349, "largest_force_left_eV_per_angstrom": 0.102, "dopants": {"Ge": {"effective_coordination_number": 3.98, "oxygen_bond_angstrom": 1.749, "share_of_its_oxygens_on_Si": 0.43, "share_of_its_oxygens_on_Hf": 0.43}}, "Si_O_Si_bridges": 44, "oxygens_on_one_Si": 8, "O_O_bonds": 0}, "structure_from_the_learned_potentials": {"cell_angstrom": [10.5, 10.5, 28.0], "elements": "O O O Si O O Si O O Si Si Si O O Si Si O Si O Si O Si Si Si O O Si O Si O O O Si Si O O Si O O Si O O Si O O O O O O O O O O Si O Si Si O O Si O O O O O O O O Si O O O O O O O Hf Hf Hf Hf Hf Hf O Hf O Hf O O O O Hf O Hf O O O Hf O O Hf O O O O O O Hf Hf O O O O Hf Hf O O O O O O O O O O Hf O O O O O Hf Hf Hf Hf O Hf O Hf O O O O O Hf O O O O Ge O Ge O Ge O Ge O", "tags": "100100001000001110111101111100100010100001000010111100110001100001110101211222212111111212221122221122111111212121212111212221212211222212121221111111111111", "positions_angstrom": [[10.164, 9.874, 12.054], [1.394, 6.51, 7.623], [8.62, 4.161, 5.366], [0.58, 6.39, 11.173], [8.257, 10.079, 8.906], [5.277, 7.773, 5.838], [3.845, 8.242, 6.406], [9.301, 0.424, 6.804], [4.636, 8.279, 10.392], [4.896, 7.31, 9.116], [1.675, 0.043, 8.991], [8.517, 4.153, 8.494], [9.757, 8.275, 7.537], [2.667, 0.768, 7.954], [7.753, 9.997, 10.403], [7.2, 2.192, 11.157], [6.147, 10.152, 10.316], [6.628, 7.547, 6.692], [4.459, 5.946, 9.892], [0.904, 0.377, 11.987], [4.102, 2.258, 10.189], [6.864, 8.813, 14.043], [4.367, 3.67, 6.409], [5.229, 9.381, 11.386], [8.285, 8.608, 11.056], [10.393, 4.93, 11.344], [8.782, 4.712, 11.38], [10.408, 7.336, 12.312], [2.022, 5.938, 6.241], [6.277, 7.185, 8.258], [6.14, 8.919, 12.61], [3.202, 4.806, 6.274], [3.911, 0.792, 6.944], [8.727, 9.536, 7.455], [6.595, 2.506, 9.662], [3.847, 7.892, 8.01], [9.321, 8.538, 12.329], [3.892, 2.138, 5.986], [4.679, 3.568, 7.998], [0.535, 7.675, 8.344], [0.061, 2.708, 6.535], [8.33, 3.208, 11.642], [7.195, 4.681, 6.036], [7.486, 8.92, 6.624], [1.434, 8.998, 8.588], [0.747, 5.16, 5.524], [8.429, 8.502, 13.692], [3.81, 9.864, 6.163], [0.132, 7.061, 9.772], [8.067, 0.827, 11.264], [3.296, 8.49, 14.626], [0.449, 1.86, 12.407], [7.202, 4.192, 7.574], [10.064, 4.243, 6.185], [8.164, 5.588, 12.611], [3.758, 5.862, 11.385], [5.148, 2.332, 8.926], [7.341, 6.294, 5.975], [0.371, 0.977, 8.79], [4.364, 2.785, 11.716], [1.802, 0.153, 10.625], [2.702, 7.331, 5.651], [9.688, 4.899, 7.637], [8.979, 2.593, 8.61], [5.714, 4.137, 5.558], [2.175, 6.208, 11.267], [4.077, 4.355, 11.816], [8.261, 4.99, 9.857], [9.943, 1.676, 7.659], [4.334, 6.796, 12.589], [5.21, 1.019, 7.94], [4.124, 10.301, 12.051], [10.096, 0.677, 22.634], [4.681, 9.379, 16.909], [0.744, 2.12, 16.344], [1.347, 3.07, 20.618], [3.099, 4.487, 21.099], [1.347, 1.825, 22.206], [8.352, 7.069, 22.209], [0.033, 2.121, 14.362], [6.599, 4.488, 21.099], [1.337, 2.968, 18.292], [10.257, 1.714, 18.637], [8.583, 8.15, 18.484], [10.167, 9.572, 18.927], [10.084, 0.428, 16.95], [1.373, 4.698, 17.007], [8.358, 8.319, 20.627], [2.837, 7.195, 17.946], [1.348, 5.598, 20.819], [10.099, 9.733, 21.112], [1.35, 8.319, 20.626], [3.324, 5.394, 17.143], [3.722, 5.862, 15.264], [10.102, 8.366, 22.589], [3.098, 8.368, 22.582], [8.348, 1.822, 22.204], [3.096, 3.12, 22.574], [6.65, 3.959, 18.915], [9.928, 5.468, 17.124], [10.097, 3.118, 22.579], [4.847, 0.349, 20.815], [8.543, 9.305, 16.911], [5.211, 6.413, 17.756], [6.616, 9.081, 18.743], [3.089, 4.314, 18.976], [4.684, 8.18, 18.526], [6.596, 5.047, 17.049], [4.85, 5.602, 20.811], [3.682, 0.654, 15.121], [6.596, 3.119, 22.57], [4.8, 3.928, 16.959], [3.096, 9.736, 21.108], [6.742, 10.383, 16.939], [3.103, 5.925, 22.627], [9.204, 3.485, 14.267], [8.35, 0.346, 20.82], [10.437, 7.151, 18.13], [1.765, 10.451, 13.334], [9.544, 5.974, 15.262], [3.098, 0.679, 22.63], [7.998, 6.428, 17.734], [1.346, 0.347, 20.821], [4.845, 3.075, 20.616], [6.598, 9.736, 21.108], [6.032, 7.586, 14.765], [6.6, 5.925, 22.626], [1.625, 9.664, 16.77], [8.354, 3.07, 20.618], [8.35, 5.598, 20.815], [8.486, 2.818, 18.537], [4.64, 2.694, 18.544], [4.846, 1.825, 22.2], [4.851, 7.072, 22.206], [10.099, 5.923, 22.632], [10.1, 4.485, 21.104], [9.719, 0.527, 14.999], [1.35, 7.07, 22.21], [6.86, 5.0, 15.089], [6.601, 8.367, 22.579], [3.141, 9.442, 19.094], [4.849, 8.324, 20.623], [6.596, 0.679, 22.628], [1.425, 8.522, 18.51], [2.912, 1.798, 18.285], [8.234, 1.281, 17.22], [10.049, 4.259, 18.951], [8.453, 4.018, 16.971], [3.219, 9.665, 15.925], [3.375, 2.223, 12.87], [3.38, 0.572, 13.398], [5.851, 1.272, 18.049], [8.404, 5.047, 14.293], [5.89, 2.344, 12.119], [4.389, 7.12, 14.301], [6.656, 10.115, 14.973]]}, "structure_after_r2SCAN": {"cell_angstrom": [10.5, 10.5, 28.0], "elements": "O O O Si O O Si O O Si Si Si O O Si Si O Si O Si O Si Si Si O O Si O Si O O O Si Si O O Si O O Si O O Si O O O O O O O O O O Si O Si Si O O Si O O O O O O O O Si O O O O O O O Hf Hf Hf Hf Hf Hf O Hf O Hf O O O O Hf O Hf O O O Hf O O Hf O O O O O O Hf Hf O O O O Hf Hf O O O O O O O O O O Hf O O O O O Hf Hf Hf Hf O Hf O Hf O O O O O Hf O O O O Ge O Ge O Ge O Ge O", "tags": "100100001000001110111101111100100010100001000010111100110001100001110101211222212111111212221122221122111111212121212111212221212211222212121221111111111111", "positions_angstrom": [[10.342, 9.713, 11.99], [1.394, 6.51, 7.623], [8.62, 4.161, 5.366], [0.661, 6.277, 11.097], [8.257, 10.079, 8.906], [5.277, 7.773, 5.838], [3.845, 8.242, 6.406], [9.301, 0.424, 6.804], [4.58, 8.241, 10.402], [4.896, 7.31, 9.116], [1.675, 0.043, 8.991], [8.517, 4.153, 8.494], [9.757, 8.275, 7.537], [2.667, 0.768, 7.954], [7.788, 9.912, 10.403], [7.245, 2.114, 11.134], [6.179, 10.031, 10.306], [6.628, 7.547, 6.692], [4.531, 5.9, 9.841], [1.003, 0.3, 11.927], [4.126, 2.196, 10.204], [7.006, 8.608, 13.954], [4.367, 3.67, 6.409], [5.266, 9.286, 11.392], [8.39, 8.531, 11.006], [10.493, 4.802, 11.205], [8.885, 4.604, 11.331], [10.514, 7.183, 12.276], [2.022, 5.938, 6.241], [6.277, 7.185, 8.258], [6.222, 8.782, 12.564], [3.202, 4.806, 6.274], [3.911, 0.792, 6.944], [8.727, 9.536, 7.455], [6.607, 2.464, 9.66], [3.847, 7.892, 8.01], [9.453, 8.405, 12.252], [3.892, 2.138, 5.986], [4.679, 3.568, 7.998], [0.535, 7.675, 8.344], [0.061, 2.708, 6.535], [8.399, 3.113, 11.588], [7.195, 4.681, 6.036], [7.486, 8.92, 6.624], [1.434, 8.998, 8.588], [0.747, 5.16, 5.524], [8.566, 8.334, 13.606], [3.81, 9.864, 6.163], [0.158, 7.025, 9.758], [8.078, 0.728, 11.288], [3.489, 8.255, 14.568], [0.474, 1.761, 12.279], [7.202, 4.192, 7.574], [10.064, 4.243, 6.185], [8.368, 5.453, 12.621], [3.828, 5.769, 11.317], [5.148, 2.332, 8.926], [7.341, 6.294, 5.975], [0.371, 0.977, 8.79], [4.432, 2.712, 11.725], [1.924, 0.118, 10.599], [2.702, 7.331, 5.651], [9.688, 4.899, 7.637], [8.979, 2.593, 8.61], [5.714, 4.137, 5.558], [2.253, 6.112, 11.188], [4.137, 4.274, 11.784], [8.268, 4.967, 9.868], [9.943, 1.676, 7.659], [4.442, 6.681, 12.51], [5.21, 1.019, 7.94], [4.187, 10.209, 12.096], [10.455, 0.187, 22.533], [4.974, 9.005, 16.824], [1.069, 1.736, 16.224], [1.705, 2.58, 20.517], [3.458, 3.997, 20.998], [1.705, 1.335, 22.105], [8.711, 6.579, 22.108], [0.256, 1.834, 14.286], [6.957, 3.998, 20.997], [1.691, 2.537, 18.156], [10.619, 1.282, 18.512], [8.93, 7.74, 18.372], [10.499, 9.132, 18.846], [10.403, 0.032, 16.819], [1.718, 4.29, 16.897], [8.717, 7.829, 20.525], [3.172, 6.786, 17.834], [1.707, 5.108, 20.718], [10.458, 9.244, 21.011], [1.709, 7.829, 20.524], [3.663, 4.992, 17.018], [3.976, 5.588, 15.168], [10.461, 7.876, 22.487], [3.457, 7.878, 22.481], [8.706, 1.332, 22.103], [3.455, 2.63, 22.473], [6.999, 3.514, 18.829], [10.279, 5.058, 17.032], [10.456, 2.628, 22.478], [5.206, -0.141, 20.714], [8.868, 8.896, 16.798], [5.541, 6.002, 17.661], [6.953, 8.648, 18.645], [3.435, 3.879, 18.868], [5.015, 7.766, 18.418], [6.94, 4.65, 16.995], [5.208, 5.112, 20.71], [3.905, 0.421, 15.134], [6.954, 2.629, 22.469], [5.146, 3.535, 16.842], [3.455, 9.246, 21.007], [7.07, 9.992, 16.877], [3.462, 5.435, 22.526], [9.5, 3.276, 14.197], [8.709, -0.144, 20.718], [10.779, 6.737, 18.025], [1.829, 10.515, 13.367], [9.866, 5.706, 15.226], [3.456, 0.189, 22.529], [8.347, 5.993, 17.7], [1.704, -0.143, 20.72], [5.204, 2.585, 20.514], [6.956, 9.246, 21.006], [6.227, 7.341, 14.655], [6.958, 5.435, 22.525], [1.911, 9.319, 16.718], [8.712, 2.58, 20.516], [8.709, 5.108, 20.714], [8.844, 2.408, 18.439], [4.977, 2.292, 18.426], [5.205, 1.335, 22.099], [5.21, 6.582, 22.104], [10.457, 5.434, 22.53], [10.458, 3.995, 21.002], [9.904, 0.254, 14.918], [1.708, 6.58, 22.109], [7.172, 4.762, 15.056], [6.959, 7.877, 22.478], [3.478, 9.005, 18.999], [5.208, 7.834, 20.522], [6.954, 0.189, 22.527], [1.756, 8.1, 18.413], [3.265, 1.374, 18.137], [8.551, 0.864, 17.183], [10.417, 3.819, 18.852], [8.801, 3.605, 16.873], [3.51, 9.389, 15.892], [3.488, 2.162, 12.931], [3.499, 0.509, 13.442], [6.168, 0.845, 17.996], [8.702, 4.83, 14.243], [5.952, 2.261, 12.121], [4.578, 6.89, 14.223], [6.849, 9.883, 14.926]]}, "run_times": ["melt and quench of 2 cells with the learned potential PET-MAD, 64 runs (156 atoms): 2,518 to 5,607 s each on 4 vCPUs (AMD EPYC, Intel Xeon).", "r²SCAN relaxation, 128 runs (156 atoms): 89 to 1,239 s each on 16 vCPUs (AMD EPYC, Intel Xeon).", "HSE06 single point, 3 runs (156 atoms): 444 to 1,556 s each on 16 vCPUs (AMD EPYC, Intel Xeon)."]}